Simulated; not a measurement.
{"formula": "FeBO3", "space_group": "R-3c", "property": "effective masses", "method": {"name": "r²SCAN+U without spin–orbit coupling or phonons, as the bare bands' conductivity masses, averaged over each edge's carriers at 300 K", "program": "The DFT code and BoltzTraP2 26.3.1", "known_error": "We have no test on magnets or on bands as narrow as its electrons', whose masses depend strongly on the functional and the U, and whose real carriers often hop as small polarons."}, "notes": ["A carrier's mass is the harmonic mean over directions.", "The distance to the next band is the least at one k-point, among the states within 0.1 eV of the edge.", "The moments are held in their order, which a real crystal may have lost at 300 K. Another order, even of nearly the same energy, can halve or double a heavy mass.", "These masses can depend strongly on the U, and with the same U two codes differed by a quarter in one of our tests. Real carriers in such a crystal may hop as small polarons, which are left out.", "Coordinates of k are in the reciprocal axes of the conventional cell.", "The remaining notes are on the crystal's structure and ground state.", "In our tests on oxides, the gap in r²SCAN with a U missed measured ones by 0.5 eV on average, and was about as often too wide as too narrow.", "r²SCAN+U can choose the wrong magnetic order, or give one to a crystal that really has none."], "structure": {"cell": {"a": 4.633, "c": 14.535}, "sites": [["Fe", "6b", 0, 0, 0], ["B", "6a", 0, 0, 0.25], ["O", "18e", 0.2972, 0, 0.25]], "relaxed_in": "r²SCAN+U (U = 2.5 eV on Fe)", "starting_structure": "a measured one from the Crystallography Open Database"}, "values": {"electron_mass_mₑ": 14, "electron_masses_by_direction_mₑ": {"in the ab plane": 13, "along c": 17}, "electron_density_of_states_mass_mₑ": 31, "effective_density_of_conduction_states_at_300_K_per_cm3": 4.3e+21, "conduction_bottom_at": "zone-boundary point k = (0.5, 0, 0.5)", "distance_to_the_next_conduction_band_of_its_spin_eV": 0.01, "hole_mass_mₑ": 1.3, "hole_masses_by_direction_mₑ": {"in the ab plane": 1.1, "along c": 2.2}, "hole_density_of_states_mass_mₑ": 3.1, "effective_density_of_valence_states_at_300_K_per_cm3": 1.4e+20, "valence_top_at": "zone-boundary point k = (0.5, 0, 0.5)", "distance_to_the_next_valence_band_of_its_spin_eV": 0.33}, "ground_state": {"method": "r²SCAN+U", "program": "dft", "energy_above_hull_meV_per_atom": 0, "magnetic_order": "antiferromagnetic"}, "run_times": {"this_property": ["r²SCAN+U single point with band energies, 5 runs (10 atoms, 448 k-points, spin-polarised): from 10 s (bands at 320 k-points) to 36 s (bands at 276 k-points) on 16 vCPUs, summing to 99 s.", "BoltzTraP2, band interpolation and Boltzmann transport (10 atoms, 10 bands, 621 irreducible k-points): 9 s on 4 vCPUs (AMD EPYC).", "Together these used 27 vCPU-minutes."]}}